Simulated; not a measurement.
{"title": "SiH₂(g) + Cl* → SiH₂Cl*, at a surface Si atom on Cl-covered Si(001)-2×1", "sort": "insertion in a surface bond", "process": "epitaxy on Si from the vapour, or its doping, pretreatment or contamination", "equation": "SiH₂(g) + Cl* → SiH₂Cl*", "surface": "Cl-covered Si(001)-2×1: rows of dimers, eight to a cell. Each dangling bond bears Cl. The site is a surface Si atom. In the equation, * marks a group on the surface.", "molecules": ["silylene"], "series": [{"series": "insertion in a surface bond, as the reaction changes (crystal: Si; face: (001)-2×1; cover of the other sites: Cl; at a surface Si atom)", "what_changes": "the reaction", "here": "SiH₂(g) + Cl* → SiH₂Cl*"}, {"series": "insertion in a surface bond, as the crystal changes (reaction: SiH₂(g) + Cl* → SiH₂Cl*; face: (001)-2×1; cover of the other sites: Cl)", "what_changes": "the crystal", "here": "Si, at a surface Si atom"}, {"series": "insertion in a surface bond, as the face changes (reaction: SiH₂(g) + Cl* → SiH₂Cl*; crystal: Si; cover of the other sites: Cl)", "what_changes": "the face", "here": "(001)-2×1, at a surface Si atom"}, {"series": "insertion in a surface bond, as the site's atoms change (reaction: SiH₂(g) + Cl* → SiH₂Cl*; crystal: Si; face: (001)-2×1; cover of the other sites: Cl)", "what_changes": "the site's atoms", "here": "at a surface Si atom"}], "method": {"slab": "The slab has 7 atomic layers, and was built at the bulk's r²SCAN+rVV10 lattice constants. Its lowest two layers are held, as is the underside's ending of H. The top's reconstruction and cover were chosen, and weren't tested against others. For this record DFT relaxed all but the 64 held atoms of the slab's 160 (Si₁₁₂H₃₂Cl₁₆), in a periodic cell of 15.37 by 15.37 Å at 90° (2.36 nm²) that is 27.5 Å high.", "dft": "Plane-wave PAW DFT in our DFT code, with a cutoff of 510 eV (around which the plane waves fade out), the single k-point (0.25, 0.25), Gaussian smearing of 0.02 eV and a dipole correction. Each gas is one molecule in a box, at the same cutoff. Structures were converged on r²SCAN+rVV10's own forces, to 0.03 eV/Å unless a doubt says otherwise, by our optimiser, in which a learned potential only chooses the next point. Each energy is then a single point with a search for lower electronic states, magnetic ones included. The values in HSE06-D3(BJ), rev-vdW-DF2, RPBE and ωB97M-V are such single points on r²SCAN+rVV10's structures, and not those methods' own minima or saddles. RPBE has no dispersion term, so can put a state that dispersion binds, as it does a large adsorbed molecule, far too high.", "search": "Paths were searched with the potential PET-MAD (PET-MAD-S 1.6, learned from r²SCAN without spin), with D3(BJ) added. From 1 choice of reacting atoms it relaxed 106 poses with the bonds half made, tried to climb from 12 of them to saddles, and drove the bonds from 10 other starts, and found 10 paths, repeats included. One of the lowest paths was then tried in DFT. A lower path, or another reaction altogether, may exist. Any barrier between the gas and the path's start wasn't searched for in DFT.", "clusters": "A value “on a cluster” is the slab's in ωB97M-V, plus the named method's less ωB97M-V's on H11ClSi5, which is cut from each structure around the reacting atoms, with H on its 9 cut bonds. A gas is its own cluster. Those runs are our DFT code's, all-electron and scalar-relativistic, with the functionals in x2c-TZVPPall with added diffuse functions, and with no counterpoise correction. CCSD(T) is on restricted Hartree–Fock orbitals, with a frozen core and frozen natural orbitals, in x2c-TZVPPall, and MP2 adds the step to x2c-QZVPPall with diffuse functions, without extrapolating. Whatever the cluster leaves out, such as most of a molecule's binding by dispersion, stays the hybrid's. As a test of the cut, the change from r²SCAN+rVV10 to ωB97M-V in the reaction energy differs by 0.09 eV between cluster and slab, or 3% of that value.", "zero_point_terms": "They are harmonic, from the vibrations of 8 atoms at and around the reacting bonds, with all the others held. Each is for r²SCAN+rVV10's own states, and needn't suit a method whose value is between others."}, "known_errors": ["This sort of step hasn't been checked against measurements. Where 17 of our saddles' energies from the gas were set against experiments, mostly for small molecules on silicon and metals, r²SCAN+rVV10 was off by 0.38 eV on average (70% of their mean size), and too low in 16. On the same structures the error was 0.30 eV (55%) in rev-vdW-DF2, 0.28 eV (51%) in RPBE.", "In 94 random steps of this kind, a second search with two to four times the tries found a path more than 0.1 eV lower, or one with no barrier, in 6, where barriers averaged 1.0 eV. Six slower ones hadn't ended, and neither search can find a mechanism that wasn't among its routes.", "On our structures, mostly of non-metals, VASP's single points repeated 133 of r²SCAN+rVV10's barriers to 0.008 eV on average (1% of their mean size), and 159 reaction energies to 0.012 eV (1%). A finer k-mesh moved such values by under 0.01 eV on average (under 1%), and by 0.17 eV at most.", "Energies are electronic ones, extrapolated to no smearing, with no zero-point, thermal or entropy terms and no spin–orbit coupling. They hold for this slab and coverage, and the slab's size wasn't varied for this case."], "doubts": ["Some of these results are doubtful; see the notes after them."], "reacting_bonds": {"site_and_mechanism": "the Si atom enters the Si–Cl bond", "bonds_to_form": ["Si161–Si11", "Si161–Cl159"], "bonds_to_break": ["Si11–Cl159"]}, "outcome": "No barrier was found along this path. DFT followed it downhill to the reacted state. It starts 0.13 eV below the reactants apart, with the gas's nearest atom 4.0 Å from one of the surface's.", "values": [{"quantity": "barrier from the path's start to its end", "definition": "No saddle was found, in r²SCAN+rVV10. The other methods didn't test that.", "eV": {"r²SCAN+rVV10": 0.0}}, {"quantity": "reaction energy", "definition": "The energy of the path's end less that of the reactants apart. It's negative where the step releases energy. The product is the minimum in which this path ends, and may not be the lowest.", "eV": {"r²SCAN+rVV10": -2.9, "CCSD(T) on a cluster": -2.69, "HSE06-D3(BJ)": -2.93, "rev-vdW-DF2": -2.63, "RPBE": -2.23, "ωB97M-V": -2.62}, "agreement": "The slab's 4 methods with dispersion agree on the sign, and span 0.31 eV, or 11% of r²SCAN+rVV10's value. RPBE, without dispersion, has the same sign as r²SCAN+rVV10.", "zero_point_term_to_add_eV": {"r²SCAN+rVV10": 0.18}}], "states": {"about": "All of these are r²SCAN+rVV10's, unless a key names another method. An atom's number is its place in the cell, and a bonded neighbour is any atom within about 1.3 times the sum of the covalent radii, which at a saddle can be a mere contact. Energies count from the surface before the step, with any arriving gas far away. Stiff vibrations are the harmonic ones above 1300 cm⁻¹, of the atoms around the reacting bonds alone. Bader's charges are left out where their basins were doubtful, and on a slab with covalent bonds between like atoms, where their signs can mislead. Löwdin's are on another scale, and are too positive by the electrons that their orbitals miss, as their mean shows. A slab's gap and edges are those of the whole thin slab at its k-points, surface states and underside included, so they aren't the material's own. Those points omit Γ, so they can overstate even the slab's gap, and serve only to compare states. Where a molecule has no bound empty level, its LUMO is a state of its box. The dipole is the whole cell's, and is positive where its positive end is on top.", "in_order": [{"state": "the surface before the step", "is": "a minimum", "lengths_Å": {"Si11–Cl159": 2.06}, "bonded_neighbours_Å": {"Si11": "Cl159 2.06, Si23 2.36, Si27 2.36, Si12 2.42", "Cl159": "Si11 2.06"}, "loewdin_charges_e": {"Si11": 0.37, "Cl159": -0.2, "mean of all atoms": 0.04}, "gap_eV": {"r²SCAN+rVV10": 1.84, "HSE06-D3(BJ)": 2.3}, "band_edges_from_the_vacuum_eV": {"r²SCAN+rVV10": {"highest_filled": -6.37, "lowest_empty": -4.54}, "HSE06-D3(BJ)": {"highest_filled": -6.71, "lowest_empty": -4.41}}, "dipole_e_Å": -1.19}, {"state": "the arriving gas", "is": "a molecule of SiH₂", "stiff_vibrations_per_cm": [2040, 2044], "bonded_neighbours_Å": {"Si161": "H163 1.52, H162 1.52"}, "loewdin_charges_e": {"Si161": 0.29, "mean of all atoms": 0.05}, "homo_lumo_gap_eV": {"r²SCAN+rVV10": 2.58, "HSE06-D3(BJ)": 3.01}}, {"state": "the path's start", "is": "no minimum, but the point from which DFT's free relaxation began, as the potential's search placed it", "energy_eV": -0.13, "lengths_Å": {"Si161–Si11": 5.6, "Si161–Cl159": 4.19, "Si11–Cl159": 2.07}}, {"state": "the path's end", "is": "a minimum", "energy_eV": -2.9, "lengths_Å": {"Si161–Si11": 2.36, "Si161–Cl159": 2.04, "Si11–Cl159": 3.78}, "stiff_vibrations_per_cm": [2231, 2248], "bonded_neighbours_Å": {"Si11": "Si161 2.36, Si27 2.37, Si23 2.37, Si12 2.43", "Cl159": "Si161 2.04", "Si161": "H163 1.48, H162 1.48, Cl159 2.04, Si11 2.36"}, "loewdin_charges_e": {"Si11": -0.03, "Cl159": -0.23, "Si161": 0.65, "mean of all atoms": 0.04}, "gap_eV": {"r²SCAN+rVV10": 1.84, "HSE06-D3(BJ)": 2.31}, "dipole_e_Å": -1.14}]}, "structures": {"about": "Positions in Å of the reacting groups and the atoms that hold them, with the vacuum along +z. The slab is periodic in its plane, so two bonded atoms may be printed a cell apart. The minima and saddles are r²SCAN+rVV10's.", "the path's start": "Si11 8.41 7.68 14.99; Si12 10.83 7.68 14.99; Si23 7.78 5.76 13.78; Si27 7.78 9.61 13.78; Cl159 7.73 7.67 16.94; Si161 9.77 5.81 20.09; H162 9.63 7.12 20.85; H163 8.37 5.39 20.52", "the path's end": "Si11 8.44 7.70 15.08; Si12 10.86 7.68 14.92; Si23 7.80 5.79 13.81; Si27 7.80 9.59 13.80; Cl159 6.60 8.03 18.36; Si161 8.41 7.80 17.43; H162 9.24 8.98 17.77; H163 9.04 6.55 17.93"}, "notes_on_the_results": {"doubts": ["The single point of the arriving gas has a force of 0.24 eV/Å, where the run that made its structure had 0.01."]}, "run_times": ["relaxations with the learned potential PET-MAD and D3(BJ) (160 atoms): 26 s on 8 vCPUs (AMD EPYC).", "search for the step's paths with the learned potential PET-MAD and D3(BJ) (163 atoms): 1,715 s on 16 vCPUs (AMD EPYC).", "r²SCAN+rVV10 relaxation in our DFT code, with the learned potential PET-MAD choosing the steps, 4 runs (160 to 163 atoms): 49 to 438 s each on 16 vCPUs (AMD EPYC, Intel Xeon).", "r²SCAN+rVV10 single point in our DFT code, with a search for lower electronic states, 6 runs (160 to 163 atoms): 121 to 696 s each on 16 vCPUs (AMD EPYC).", "r²SCAN+rVV10 relaxation of a molecule in our DFT code, with the learned potential PET-MAD choosing the steps (3 atoms): 16 s on 8 vCPUs (AMD EPYC).", "r²SCAN+rVV10 single point of a molecule in our DFT code, with a search for lower electronic states (3 atoms): 55 s on 8 vCPUs (AMD EPYC).", "r²SCAN+rVV10 search for saddles and their ends in our DFT code, with the learned potential PET-MAD choosing the steps (163 atoms): 861 s on 16 vCPUs (AMD EPYC).", "rev-vdW-DF2 single point of a molecule in our DFT code, with a search for lower electronic states (3 atoms): 14 s on 8 vCPUs (AMD EPYC).", "RPBE single point of a molecule in our DFT code, with a search for lower electronic states (3 atoms): 8 s on 8 vCPUs (AMD EPYC).", "HSE06-D3(BJ) single point of a molecule in our DFT code, with a search for lower electronic states (3 atoms): 20 s on 8 vCPUs (AMD EPYC).", "ωB97M-V single point of a molecule in our DFT code, with a search for lower electronic states (3 atoms): 45 s on 8 vCPUs (AMD EPYC).", "rev-vdW-DF2 single point in our DFT code, with a search for lower electronic states, 2 runs (160 to 163 atoms): 108 to 131 s each on 16 vCPUs (AMD EPYC).", "RPBE single point in our DFT code, with a search for lower electronic states, 2 runs (160 to 163 atoms): 95 to 100 s each on 16 vCPUs (AMD EPYC).", "HSE06-D3(BJ) single point in our DFT code, with a search for lower electronic states, 2 runs (160 to 163 atoms): 22 to 23 s each on one H200.", "ωB97M-V single point in our DFT code, with a search for lower electronic states, 2 runs (160 to 163 atoms): 71 to 75 s each on one H200.", "r²SCAN+rVV10 force constants by finite differences in our DFT code, 2 runs (160 to 163 atoms): 530 to 1,044 s each on 16 vCPUs (AMD EPYC).", "r²SCAN+rVV10 force constants by finite differences in our DFT code (3 atoms): 43 s on 8 vCPUs (AMD EPYC).", "single points of a molecule or a capped cluster in HSE06-D3(BJ), ωB97M-V, r²SCAN+rVV10, in a triple-zeta basis, in our DFT code, 3 runs (3 to 17 atoms): 4 to 15 s each on 8 vCPUs (AMD EPYC, Intel Xeon).", "CCSD(T) of a molecule or a capped cluster in a triple-zeta basis, with MP2 in a quadruple-zeta one, in our DFT code, 2 runs (3 to 14 atoms): 5 to 52 s each on 8 vCPUs (AMD EPYC, Intel Xeon).", "CCSD(T) of a molecule or a capped cluster in a triple-zeta basis, with MP2 in a quadruple-zeta one, in our DFT code (17 atoms): 65 s on 16 vCPUs (AMD EPYC)."]}